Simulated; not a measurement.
{"formula": "SrSc4", "space_group": "I4/mmm", "property": "relaxed structure and formation energy", "method": {"name": "r²SCAN", "program": "dft", "known_error": "On alloys and other crystals with few anions or none in our tests, it missed measured formation enthalpies by 0.05 eV per atom and volumes by 1.5% on average. Its competing phases and elements may have used any of our builds. Put on one zero, their energies agreed within 0.13 meV per atom in nine of ten, but about one magnetic run in fifty ended in another state."}, "notes": ["The hull is built from a list of measured and predicted phases of these elements, in the same method. Most of those were relaxed by a learned potential and then loosely by DFT, which in a few left the potential's cell as it was.", "In our tests the cohesive energies of 22 transition metals missed by 0.4 eV per atom on average, and a compound carries its elements' errors in proportion.", "The states at the Fermi level are averaged over about 0.1 eV.", "A label such as Sc1 counts that element's sites, in the structure's order.", "Our list of phases has no other structure of this formula, so none was compared.", "r²SCAN can give a metal moments that are too large, or that the real one lacks, and can choose the wrong order."], "caution": "Some of these results are doubtful; see the notes after them.", "values": {"formation_energy_eV_per_atom": 0.17, "energy_above_hull_meV_per_atom": 170, "cohesive_energy_eV_per_atom": 3.41, "band_gap_eV": 0.0, "states_at_fermi_level_per_eV_per_atom": 0.47, "unenhanced_sommerfeld_coefficient_mJ_per_K2_per_mol_of_atoms": 1.11, "density_g_per_cm3": 3.0, "volume_Å3_per_atom": 29.64, "magnetic_order": "antiferromagnetic", "kind_of_order_is_decided_in_this_method": true, "net_moment_μB_per_formula_unit": 0.0, "dimensions_of_bonding": 3, "is_polar": false, "nearest_neighbours_Å": {"Sc–Sc": 3.18, "Sr–Sr": 3.53}, "neighbours": {"Sc1": "12 Sc (4 at 3.18, 4 at 3.19 and 4 at 3.53 Å)", "Sc2": "8 Sc (4 at 3.18 and 4 at 3.53 Å) and 4 Sr at 3.88 Å", "Sr": "4 Sr at 3.53 Å and 8 Sc at 3.88 Å [cuboctahedron]"}, "lowest_mixture_of_other_formulas": [{"formula": "Sc", "share_of_atoms": 0.8}, {"formula": "Sr", "share_of_atoms": 0.2}], "energy_above_that_mixture_meV_per_atom": 170}, "structure": {"cell": {"a": 3.534, "c": 23.735}, "sites": [["Sc", "4e", 0, 0, 0.2081], ["Sc", "4e", 0, 0, 0.3747], ["Sr", "2a", 0, 0, 0]], "relaxed_in": "r²SCAN", "before_relaxation": {"source": "a guess, made by putting other elements into a known structure and scaling its cell", "space_group": "I4/mmm", "cell": {"a": 3.389, "c": 23.544}, "sites": [["Sc", "4e", 0, 0, 0.1991], ["Sc", "4e", 0, 0, 0.4008], ["Sr", "2a", 0, 0, 0]]}}, "notes_on_the_results": {"notes": ["DFT reaches this structure both by itself and after a learned potential has taken the relaxation's first steps. No distortion of lower symmetry was looked for, except any that an order of spins or orbitals brings, so the crystal may be unstable against one.", "The crystal's relaxation moved far from the starting structure.", "The formation energy is relative to fcc Sr (ferromagnetic in r²SCAN, unlike the real metal; the moments lower that metal by about 8 meV per Sr atom) and hcp Sc (ferromagnetic in r²SCAN, unlike the real metal; the moments lower that metal by about 40 meV per Sc atom)."]}, "run_times": {"relaxation_and_ground_state": ["The learned potential PET-MAD, first guess at the structure, which DFT may not use (5 atoms): 12 s on 4 vCPUs (Intel Xeon).", "r²SCAN single point, 27 runs: from 9 s (5 atoms, 288 k-points, light settings) to 51 s (5 atoms, 576 k-points, spin-polarised) on 4 vCPUs, summing to 11 min.", "r²SCAN single point, 6 runs (spin-polarised): from 14 s (10 atoms, 196 k-points, light settings) to 84 s (20 atoms, 144 k-points, light settings) on 16 vCPUs (AMD EPYC), summing to 2.7 min.", "r²SCAN relaxation, 6 runs (5 atoms, spin-polarised): from 11 s (128 k-points, 2 steps) to 47 s (256 k-points, 7 steps) on 4 vCPUs, summing to 3.0 min.", "r²SCAN relaxation, 2 runs (10 atoms, 128 k-points, spin-polarised): 10 s (2 steps) and 17 s (6 steps) on 16 vCPUs (AMD EPYC).", "r²SCAN single point, 2 runs (5 atoms, 288 k-points, spin-polarised, light settings): 1.9 to 2.5 min each on 4 vCPUs.", "r²SCAN single point with band energies (10 atoms, 288 k-points, bands at 96 k-points, spin-polarised): 22 s on 16 vCPUs (AMD EPYC).", "Together these used 2.2 vCPU-hours."]}}